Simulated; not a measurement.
{"material": "Si₀.₆₂₅Ge₀.₃₇₅/Si on Si(110)", "family": "junctions of silicon, germanium and tin", "design": {"substrate": "Si", "face": "110", "first": "Si0.625Ge0.375", "second": "Si"}, "junction": "Si₀.₆₂₅Ge₀.₃₇₅/Si on Si(110)", "substrate": "Si", "face": "110", "method": "VASP. Each layer is strained to the substrate's lattice and relaxed in r²SCAN+rVV10. Its band edges are HSE06's, plus the shift that spin–orbit coupling gives the valence edge in r²SCAN. A superlattice of the two, relaxed in r²SCAN, lines them up. An alloy's conduction edge is the centre of its lowest unfolded valley. Its valence edge comes from the centre of its cell's three top levels, split again by the standard three-band formula, with its parents' calculated splitting under this strain and the cell's own strength of spin–orbit coupling.", "check_against_measurements": {"summary": "Against 19 measured junctions on (001), the barrier for holes missed by 0.10 eV on average, which passed narrowly. Most were measured by only one laboratory each, 17 have pure silicon as one side, and only three differ in tin, by up to 10%. The four barriers for electrons all join silicon to alloys with at most 35% germanium, so those in germanium-rich or tin alloys are unchecked, as are junctions of germanium with its tin alloys, the (110) face and the gaps.", "properties": {"barrier for holes": {"bar": "met", "least_change_taken_as_resolved": "0.2 eV"}, "barrier for electrons": {"bar": "missed, with only four measured junctions against the six needed, though those were 0.05 eV off on average", "least_change_taken_as_resolved": "0.2 eV"}}}, "limits": "The atoms are at rest and the interfaces abrupt. Each layer is taken as coherent and uniform, whether or not it could be grown so. This method's gaps are mostly too small, by up to about 0.3 eV in cubic III–V compounds, 0.5 in cubic II–VI ones and 0.9 in ZnO, so it can close a narrow gap that is really open. Against the centre of the top levels in cells of 256 atoms, in r²SCAN without spin–orbit coupling, an alloy's valence edge was mostly within 0.04 eV, but up to 0.12 too low in alloys of very unlike anions, whose highest, partly localised level lay up to 0.18 above it. The small cell also mixes the valleys, so the conduction edge can lie 0.3 eV above the cell's lowest level, and is then uncertain by about 0.1.", "definition": "A barrier is the step in energy that a carrier meets in passing from the first layer into the second, as the mean of the superlattice's two interfaces. For electrons it is the second layer's conduction edge less the first's, and for holes the first layer's valence edge less the second's.", "barriers_eV": {"HSE06": {"electrons": -0.081, "holes": 0.388}, "HSE06 with spin–orbit coupling": {"electrons": -0.081, "holes": 0.408}}, "alignment_as_calculated": "of type II, with electrons in the second layer and holes in the first, whose edges lie 0.71 eV apart, though its smaller barrier is near enough to zero for the method's error to change the type", "first_layer": {"material": "Si0.625Ge0.375", "cell": "one special quasirandom structure of 32 atoms", "unstrained_a_by_Vegards_law_A": 5.514, "mean_strain_in_plane_percent": -1.49, "strain_along_growth_axis_percent": 0.53, "mean_tensile_stress_in_plane_GPa": -2.9, "mean_bond_lengths_A": {"Ge–Ge": 2.418, "Si–Ge": 2.376, "Si–Si": 2.342}, "band_gap_eV": {"HSE06": 0.831, "HSE06 with spin–orbit coupling": 0.795}, "HSE06_valleys_above_conduction_edge_eV": {"Δ": [0.16, 0.16, 0.0], "X": [0.28, 0.26, 0.04], "L": [0.94, 0.97, 0.71, 0.69], "Γ": [1.99]}, "splitting_of_top_two_valence_bands_from_its_parents_under_this_strain_eV": 0.079, "small_cells_own_highest_level_above_the_valence_edge_eV": -0.006, "structure_before_relaxing": {"cell_A": [[7.682, 0.0, 0.0], [0.0, 10.864, 0.0], [0.0, 0.0, 7.868]], "symbols": ["Si", "Si", "Si", "Si", "Ge", "Si", "Si", "Si", "Si", "Si", "Si", "Ge", "Ge", "Si", "Ge", "Ge", "Si", "Si", "Si", "Si", "Ge", "Ge", "Ge", "Si", "Si", "Si", "Ge", "Ge", "Ge", "Ge", "Si", "Si"], "positions_A": [[0.0, 0.0, 0.984], [0.0, 1.358, 2.951], [1.92, 2.716, 2.951], [1.92, 4.074, 0.984], [0.0, 0.0, 4.918], [0.0, 1.358, 6.885], [1.92, 2.716, 6.885], [1.92, 4.074, 4.918], [0.0, 5.432, 0.984], [0.0, 6.79, 2.951], [1.92, 8.148, 2.951], [1.92, 9.506, 0.984], [0.0, 5.432, 4.918], [0.0, 6.79, 6.885], [1.92, 8.148, 6.885], [1.92, 9.506, 4.918], [3.841, 0.0, 0.984], [3.841, 1.358, 2.951], [5.762, 2.716, 2.951], [5.762, 4.074, 0.984], [3.841, 0.0, 4.918], [3.841, 1.358, 6.885], [5.762, 2.716, 6.885], [5.762, 4.074, 4.918], [3.841, 5.432, 0.984], [3.841, 6.79, 2.951], [5.762, 8.148, 2.951], [5.762, 9.506, 0.984], [3.841, 5.432, 4.918], [3.841, 6.79, 6.885], [5.762, 8.148, 6.885], [5.762, 9.506, 4.918]]}, "structure_after_relaxing": {"cell_A": [[7.682, 0.0, 0.0], [0.0, 10.864, 0.0], [0.0, 0.0, 7.839]], "symbols": ["Si", "Si", "Si", "Si", "Ge", "Si", "Si", "Si", "Si", "Si", "Si", "Ge", "Ge", "Si", "Ge", "Ge", "Si", "Si", "Si", "Si", "Ge", "Ge", "Ge", "Si", "Si", "Si", "Ge", "Ge", "Ge", "Ge", "Si", "Si"], "positions_A": [[0.004, 0.058, 0.988], [-0.007, 1.384, 2.916], [1.915, 2.722, 2.929], [1.911, 4.073, 0.984], [-0.021, 0.039, 4.894], [0.024, 1.366, 6.885], [1.896, 2.749, 6.869], [1.91, 4.021, 4.896], [-0.002, 5.436, 0.987], [0.022, 6.768, 2.915], [1.916, 8.109, 2.923], [1.914, 9.526, 1.018], [0.003, 5.431, 4.892], [-0.028, 6.763, 6.884], [1.896, 8.136, 6.875], [1.913, 9.469, 4.863], [3.839, 0.032, 1.008], [3.848, 1.386, 2.915], [5.767, 2.728, 2.925], [5.768, 4.093, 1.016], [3.865, 0.01, 4.87], [3.815, 1.364, 6.885], [5.787, 2.756, 6.873], [5.769, 4.042, 4.865], [3.84, 5.409, 1.008], [3.818, 6.768, 2.914], [5.765, 8.131, 2.951], [5.77, 9.531, 0.961], [3.835, 5.402, 4.868], [3.872, 6.76, 6.884], [5.787, 8.157, 6.849], [5.771, 9.478, 4.916]]}}, "second_layer": {"material": "Si", "cell": "four atoms", "unstrained_a_by_Vegards_law_A": 5.432, "mean_strain_in_plane_percent": 0.0, "strain_along_growth_axis_percent": -0.0, "mean_tensile_stress_in_plane_GPa": 0.0, "mean_bond_lengths_A": {"Si–Si": 2.352}, "band_gap_eV": {"HSE06": 1.138, "HSE06 with spin–orbit coupling": 1.123}, "HSE06_valleys_above_conduction_edge_eV": {"Δ": [-0.0, -0.0, 0.0], "X": [0.15, 0.15, 0.15], "L": [1.1, 1.1, 1.1, 1.1], "Γ": [2.18]}, "r2SCAN_splitting_of_top_two_valence_bands_eV": 0.0, "structure_before_relaxing": {"cell_A": [[3.841, 0.0, 0.0], [0.0, 5.432, 0.0], [0.0, 0.0, 3.841]], "symbols": ["Si", "Si", "Si", "Si"], "positions_A": [[0.0, 0.0, 0.96], [0.0, 1.358, 2.881], [1.92, 2.716, 2.881], [1.92, 4.074, 0.96]]}, "structure_after_relaxing": {"cell_A": [[3.841, 0.0, 0.0], [0.0, 5.432, 0.0], [0.0, 0.0, 3.841]], "symbols": ["Si", "Si", "Si", "Si"], "positions_A": [[0.0, 0.0, 0.96], [0.0, 1.358, 2.881], [1.92, 2.716, 2.881], [1.92, 4.074, 0.96]]}}, "superlattice_before_relaxing": {"cell_A": [[7.682, 0.0, 0.0], [0.0, 10.864, 0.0], [0.0, 0.0, 31.042]], "symbols": ["Si", "Si", "Si", "Si", "Ge", "Si", "Si", "Si", "Si", "Si", "Si", "Ge", "Ge", "Si", "Ge", "Ge", "Si", "Si", "Si", "Si", "Ge", "Ge", "Ge", "Si", "Si", "Si", "Ge", "Ge", "Ge", "Ge", "Si", "Si", "Si", "Si", "Si", "Si", "Ge", "Si", "Si", "Si", "Si", "Si", "Si", "Ge", "Ge", "Si", "Ge", "Ge", "Si", "Si", "Si", "Si", "Ge", "Ge", "Ge", "Si", "Si", "Si", "Ge", "Ge", "Ge", "Ge", "Si", "Si", "Si", "Si", "Si", "Si", "Si", "Si", "Si", "Si", "Si", "Si", "Si", "Si", "Si", "Si", "Si", "Si", "Si", "Si", "Si", "Si", "Si", "Si", "Si", "Si", "Si", "Si", "Si", "Si", "Si", "Si", "Si", "Si", "Si", "Si", "Si", "Si", "Si", "Si", "Si", "Si", "Si", "Si", "Si", "Si", "Si", "Si", "Si", "Si", "Si", "Si", "Si", "Si", "Si", "Si", "Si", "Si", "Si", "Si", "Si", "Si", "Si", "Si", "Si", "Si"], "positions_A": [[0.004, 0.058, 0.988], [7.675, 1.384, 2.916], [1.915, 2.722, 2.929], [1.911, 4.073, 0.984], [7.661, 0.039, 4.894], [0.024, 1.366, 6.885], [1.896, 2.749, 6.869], [1.91, 4.021, 4.896], [7.68, 5.436, 0.987], [0.022, 6.768, 2.915], [1.916, 8.109, 2.923], [1.914, 9.526, 1.018], [0.003, 5.431, 4.892], [7.654, 6.763, 6.884], [1.896, 8.136, 6.875], [1.913, 9.469, 4.863], [3.839, 0.032, 1.008], [3.848, 1.386, 2.915], [5.767, 2.728, 2.925], [5.768, 4.093, 1.016], [3.865, 0.01, 4.87], [3.815, 1.364, 6.885], [5.787, 2.756, 6.873], [5.769, 4.042, 4.865], [3.84, 5.409, 1.008], [3.818, 6.768, 2.914], [5.765, 8.131, 2.951], [5.77, 9.531, 0.961], [3.835, 5.402, 4.868], [3.872, 6.76, 6.884], [5.787, 8.157, 6.849], [5.771, 9.478, 4.916], [0.004, 0.058, 8.827], [7.675, 1.384, 10.755], [1.915, 2.722, 10.768], [1.911, 4.073, 8.823], [7.661, 0.039, 12.733], [0.024, 1.366, 14.724], [1.896, 2.749, 14.708], [1.91, 4.021, 12.735], [7.68, 5.436, 8.826], [0.022, 6.768, 10.754], [1.916, 8.109, 10.762], [1.914, 9.526, 8.857], [0.003, 5.431, 12.731], [7.654, 6.763, 14.723], [1.896, 8.136, 14.714], [1.913, 9.469, 12.702], [3.839, 0.032, 8.847], [3.848, 1.386, 10.754], [5.767, 2.728, 10.764], [5.768, 4.093, 8.855], [3.865, 0.01, 12.709], [3.815, 1.364, 14.724], [5.787, 2.756, 14.712], [5.769, 4.042, 12.704], [3.84, 5.409, 8.847], [3.818, 6.768, 10.753], [5.765, 8.131, 10.79], [5.77, 9.531, 8.8], [3.835, 5.402, 12.707], [3.872, 6.76, 14.723], [5.787, 8.157, 14.688], [5.771, 9.478, 12.755], [0.0, 0.0, 16.638], [0.0, 1.358, 18.559], [1.92, 2.716, 18.559], [1.92, 4.074, 16.638], [0.0, 0.0, 20.479], [0.0, 1.358, 22.4], [1.92, 2.716, 22.4], [1.92, 4.074, 20.479], [0.0, 0.0, 24.32], [0.0, 1.358, 26.241], [1.92, 2.716, 26.241], [1.92, 4.074, 24.32], [0.0, 0.0, 28.161], [0.0, 1.358, 30.082], [1.92, 2.716, 30.082], [1.92, 4.074, 28.161], [0.0, 5.432, 16.638], [0.0, 6.79, 18.559], [1.92, 8.148, 18.559], [1.92, 9.506, 16.638], [0.0, 5.432, 20.479], [0.0, 6.79, 22.4], [1.92, 8.148, 22.4], [1.92, 9.506, 20.479], [0.0, 5.432, 24.32], [0.0, 6.79, 26.241], [1.92, 8.148, 26.241], [1.92, 9.506, 24.32], [0.0, 5.432, 28.161], [0.0, 6.79, 30.082], [1.92, 8.148, 30.082], [1.92, 9.506, 28.161], [3.841, 0.0, 16.638], [3.841, 1.358, 18.559], [5.762, 2.716, 18.559], [5.762, 4.074, 16.638], [3.841, 0.0, 20.479], [3.841, 1.358, 22.4], [5.762, 2.716, 22.4], [5.762, 4.074, 20.479], [3.841, 0.0, 24.32], [3.841, 1.358, 26.241], [5.762, 2.716, 26.241], [5.762, 4.074, 24.32], [3.841, 0.0, 28.161], [3.841, 1.358, 30.082], [5.762, 2.716, 30.082], [5.762, 4.074, 28.161], [3.841, 5.432, 16.638], [3.841, 6.79, 18.559], [5.762, 8.148, 18.559], [5.762, 9.506, 16.638], [3.841, 5.432, 20.479], [3.841, 6.79, 22.4], [5.762, 8.148, 22.4], [5.762, 9.506, 20.479], [3.841, 5.432, 24.32], [3.841, 6.79, 26.241], [5.762, 8.148, 26.241], [5.762, 9.506, 24.32], [3.841, 5.432, 28.161], [3.841, 6.79, 30.082], [5.762, 8.148, 30.082], [5.762, 9.506, 28.161]]}, "superlattice_after_relaxing": {"cell_A": [[7.682, 0.0, 0.0], [0.0, 10.864, 0.0], [0.0, 0.0, 31.042]], "symbols": ["Si", "Si", "Si", "Si", "Ge", "Si", "Si", "Si", "Si", "Si", "Si", "Ge", "Ge", "Si", "Ge", "Ge", "Si", "Si", "Si", "Si", "Ge", "Ge", "Ge", "Si", "Si", "Si", "Ge", "Ge", "Ge", "Ge", "Si", "Si", "Si", "Si", "Si", "Si", "Ge", "Si", "Si", "Si", "Si", "Si", "Si", "Ge", "Ge", "Si", "Ge", "Ge", "Si", "Si", "Si", "Si", "Ge", "Ge", "Ge", "Si", "Si", "Si", "Ge", "Ge", "Ge", "Ge", "Si", "Si", "Si", "Si", "Si", "Si", "Si", "Si", "Si", "Si", "Si", "Si", "Si", "Si", "Si", "Si", "Si", "Si", "Si", "Si", "Si", "Si", "Si", "Si", "Si", "Si", "Si", "Si", "Si", "Si", "Si", "Si", "Si", "Si", "Si", "Si", "Si", "Si", "Si", "Si", "Si", "Si", "Si", "Si", "Si", "Si", "Si", "Si", "Si", "Si", "Si", "Si", "Si", "Si", "Si", "Si", "Si", "Si", "Si", "Si", "Si", "Si", "Si", "Si", "Si", "Si"], "positions_A": [[0.004, 0.049, 0.977], [7.676, 1.383, 2.902], [1.917, 2.722, 2.932], [1.921, 4.069, 0.99], [7.66, 0.04, 4.883], [0.025, 1.366, 6.876], [1.896, 2.748, 6.864], [1.909, 4.02, 4.893], [7.685, 5.425, 0.972], [0.021, 6.761, 2.898], [1.918, 8.108, 2.897], [1.922, 9.511, 0.97], [0.004, 5.432, 4.882], [7.654, 6.762, 6.875], [1.897, 8.135, 6.863], [1.912, 9.467, 4.843], [3.836, 0.054, 0.974], [3.847, 1.386, 2.9], [5.765, 2.732, 2.906], [5.76, 4.079, 0.977], [3.865, 0.009, 4.855], [3.814, 1.363, 6.873], [5.787, 2.755, 6.86], [5.771, 4.04, 4.85], [3.838, 5.429, 0.969], [3.82, 6.762, 2.897], [5.764, 8.13, 2.946], [5.76, 9.532, 0.958], [3.835, 5.398, 4.854], [3.873, 6.757, 6.872], [5.787, 8.155, 6.846], [5.772, 9.477, 4.912], [0.004, 0.058, 8.819], [7.676, 1.387, 10.744], [1.916, 2.724, 10.758], [1.912, 4.072, 8.815], [7.661, 0.038, 12.719], [0.023, 1.35, 14.718], [1.896, 2.735, 14.697], [1.911, 4.014, 12.728], [7.681, 5.434, 8.817], [0.022, 6.761, 10.747], [1.916, 8.104, 10.76], [1.914, 9.524, 8.851], [0.004, 5.43, 12.728], [7.653, 6.77, 14.716], [1.895, 8.149, 14.736], [1.914, 9.466, 12.703], [3.84, 0.032, 8.839], [3.848, 1.388, 10.744], [5.767, 2.731, 10.755], [5.768, 4.092, 8.843], [3.865, 0.01, 12.697], [3.817, 1.347, 14.723], [5.788, 2.746, 14.702], [5.769, 4.039, 12.698], [3.84, 5.407, 8.836], [3.818, 6.761, 10.746], [5.766, 8.126, 10.79], [5.77, 9.529, 8.799], [3.834, 5.4, 12.706], [3.873, 6.767, 14.719], [5.787, 8.172, 14.704], [5.771, 9.479, 12.755], [0.0, 0.01, 16.649], [-0.0, 1.361, 18.572], [1.918, 2.717, 18.556], [1.911, 4.078, 16.632], [0.0, -0.0, 20.489], [-0.0, 1.36, 22.408], [1.92, 2.718, 22.405], [1.921, 4.075, 20.481], [0.0, 0.002, 24.328], [-0.0, 1.357, 26.251], [1.92, 2.715, 26.251], [1.92, 4.074, 24.329], [-0.0, 0.002, 28.175], [0.002, 1.376, 30.088], [1.92, 2.73, 30.094], [1.92, 4.08, 28.168], [-0.004, 5.442, 16.653], [0.001, 6.795, 18.574], [1.918, 8.149, 18.585], [1.913, 9.52, 16.684], [-0.0, 5.431, 20.488], [-0.0, 6.79, 22.408], [1.92, 8.148, 22.412], [1.921, 9.509, 20.498], [-0.0, 5.433, 24.33], [-0.001, 6.794, 26.248], [1.92, 8.151, 26.244], [1.92, 9.508, 24.327], [-0.001, 5.432, 28.165], [0.001, 6.782, 30.089], [1.921, 8.134, 30.062], [1.92, 9.508, 28.161], [3.843, -0.021, 16.674], [3.842, 1.36, 18.573], [5.764, 2.713, 18.578], [5.769, 4.087, 16.678], [3.84, 0.003, 20.494], [3.841, 1.361, 22.412], [5.761, 2.718, 22.413], [5.76, 4.076, 20.493], [3.841, 0.002, 24.33], [3.841, 1.357, 26.251], [5.761, 2.714, 26.252], [5.762, 4.075, 24.333], [3.841, 0.001, 28.173], [3.838, 1.376, 30.084], [5.761, 2.727, 30.093], [5.762, 4.077, 28.168], [3.843, 5.411, 16.677], [3.839, 6.793, 18.574], [5.763, 8.148, 18.563], [5.771, 9.505, 16.641], [3.841, 5.434, 20.492], [3.841, 6.791, 22.412], [5.761, 8.149, 22.403], [5.76, 9.508, 20.483], [3.841, 5.433, 24.331], [3.841, 6.794, 26.248], [5.761, 8.152, 26.241], [5.762, 9.509, 24.321], [3.842, 5.432, 28.163], [3.839, 6.782, 30.085], [5.761, 8.132, 30.067], [5.761, 9.506, 28.162]]}, "run_times": ["r²SCAN+rVV10 relaxation of a strained layer in VASP, 2 runs (4 to 32 atoms): 40 to 958 s each on 16 vCPUs (AMD EPYC, Intel Xeon).", "r²SCAN and HSE06 levels of a strained layer in VASP, 2 runs (4 to 32 atoms): 31 to 990 s each on 16 vCPUs (AMD EPYC, Intel Xeon).", "r²SCAN levels of a strained layer, without and with spin–orbit coupling, in VASP, 2 runs (4 to 32 atoms): 21 to 470 s each on 16 vCPUs (Intel Xeon).", "r²SCAN relaxation of the superlattice in VASP (128 atoms): 722 s on 60 vCPUs (AMD EPYC)."]}